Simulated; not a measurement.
{"formula": "CuZnCl3", "space_group": "C2/m", "property": "spin–orbit splittings at the band edges", "method": {"name": "r²SCAN with spin–orbit coupling", "program": "dft", "known_error": "In our tests on 11 semiconductors with no atom heavier than tellurium, r²SCAN's split-off energies were typically 5% under the measured ones (in Carrier and Wei, arXiv:cond-mat/0403409), while its gaps are usually too narrow, and its spin splittings have had only one test against measurement (Sakano et al., arXiv:1205.3005)."}, "notes": ["The bands, and so the gap, were made self-consistent with spin–orbit coupling, with no atom moved.", "The crystal has an inversion, which with time reversal keeps every level twofold, so no band's spins are split.", "Coordinates of k are in the reciprocal axes of the conventional cell.", "The remaining notes are on the crystal's structure and ground state.", "r²SCAN binds monovalent Cu in halides too weakly against divalent Cu and the metal, by 0.3 to 0.5 eV for each Cu atom in our tests against measurement. So it makes the real CuCl, CuBr and CuI unstable, and halides with less Cu too stable.", "r²SCAN+rVV10 puts Cu's and Ag's filled d levels too high, so such a compound's gap is typically 1 to 2 eV too narrow, and can close."], "values": {"r²SCAN_gap_without_the_coupling_eV": 1.91, "r²SCAN_gap_with_the_coupling_eV": 1.9, "valence_top_at": "zone-boundary point k = (1, 0, 0)", "conduction_bottom_at": "Γ", "valence_spin_splitting_meV": 0, "valence_spin_splitting_coefficient_α_eV_Å": 0, "conduction_spin_splitting_meV": 0, "conduction_spin_splitting_coefficient_α_eV_Å": 0}, "structure": {"cell": {"a": 12.386, "b": 3.682, "c": 9.845, "beta": 95.9}, "sites": [["Cu", "4i", 0.1857, 0, 0.326], ["Zn", "4i", 0.4175, 0, 0.2109], ["Cl", "4i", 0.1353, 0, 0.9149], ["Cl", "4i", 0.3562, 0, 0.4178], ["Cl", "4i", 0.3958, 0, 0.7701]], "relaxed_in": "r²SCAN+rVV10", "starting_structure": "a calculated one from the Alexandria database"}, "ground_state": {"method": "r²SCAN+rVV10", "program": "dft", "energy_above_hull_meV_per_atom": 60, "magnetic_order": "none"}, "notes_on_the_results": {"notes": ["Without the coupling, neither edge is a threefold level that lies clear of the other bands, so no split-off energy is given."]}, "run_times": {"this_property": ["r²SCAN single point, 2 runs (10 atoms): 10 s (40 k-points) and 22 s (180 k-points) on 4 vCPUs (Intel Xeon).", "r²SCAN single point with band energies (10 atoms, 40 k-points, bands at 99 k-points): 12 s on 16 vCPUs (Intel Xeon).", "r²SCAN single point with band energies (10 atoms, 40 k-points, bands at 20 k-points): 12 s on 4 vCPUs (Intel Xeon).", "r²SCAN+SOC single point with band energies (10 atoms, 40 k-points, with a search for the band edges over many further k-points): 13 s on 16 vCPUs (Intel Xeon).", "Together these used 9.6 vCPU-minutes."]}}